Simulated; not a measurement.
{"formula": "Ba3Mn2IrO9", "space_group": "R-3m", "property": "magnetic ground state among collinear orders", "method": {"name": "r²SCAN", "program": "The DFT code, and the DFT code for spin–orbit coupling, in r²SCAN's locally collinear form", "known_error": "On insulators without a U in our tests, it told rightly whether a magnet has a net moment or is an antiferromagnet in 124 of 135, missed measured ordered moments by 0.4 μB on average, and gave an order to 9 of 22 that really have none. Its competing phases and elements may have used any of our builds. Put on one zero, their energies agreed within 0.13 meV per atom in nine of ten, but about one magnetic run in fifty ended in another state."}, "notes": ["The moments are spins alone, and a site's is that within a sphere whose radius is about 0.4 of its atom's shortest bond. That holds only a third to three quarters of a 4d or 5d ion's spin.", "A label such as O2 counts that element's sites, in the structure's order.", "The values with spin–orbit coupling rest on a further run, with no atom moved and the spins started along c. All the others leave it out.", "The ground state's two gaps alone don't show whether spin–orbit coupling has inverted the bands.", "The magnetic orders were compared without spin–orbit coupling, which is strong on Ir, and can change which is lowest."], "caution": "Some of these results are doubtful; see the notes after them.", "structure": {"cell": {"a": 5.662, "c": 21.555}, "sites": [["Ba", "3a", 0, 0, 0], ["Ba", "6c", 0, 0, 0.2222], ["Mn", "6c", 0, 0, 0.3796], ["Ir", "3b", 0, 0, 0.5], ["O", "9e", 0.5, 0, 0], ["O", "18h", 0.1506, 0.8494, 0.5624]], "relaxed_in": "r²SCAN", "starting_structure": "a calculated one from the Materials Project"}, "values": {"magnetic_order": "antiferromagnetic", "kind_of_order_is_decided_in_this_method": true, "net_moment_μB_per_formula_unit": 0.0, "site_moments_μB": {"Mn": [2.47, -2.47], "Ir": [0.46, -0.46], "O2": [0.06, -0.06]}, "with_spin_orbit": {"sizes_of_spin_moments_μB": {"Mn": 2.47, "Ir": 0.0}}, "without_it_on_the_same_k_points": {"sizes_of_spin_moments_μB": {"Mn": 2.47, "Ir": 0.46}}, "list_of_orders": [{"order": "the ground state's order (spins opposed in all of the Ir–Mn pairs at 2.61 Å and all of the Mn–Mn pairs at 3.83 Å)", "energy_meV_per_magnetic_atom": -44}, {"order": "spins opposed in all of the Ir–Mn pairs at 2.61 Å and 2/3 of the Mn–Mn pairs at 3.83 Å", "energy_meV_per_magnetic_atom": -32}, {"order": "spins opposed in half of the Ir–Mn pairs at 2.61 Å and all of the Mn–Mn pairs at 3.83 Å", "energy_meV_per_magnetic_atom": -26}, {"order": "parallel spins", "energy_meV_per_magnetic_atom": 0}]}, "ground_state": {"method": "r²SCAN", "program": "The DFT code, and the DFT code for spin–orbit coupling, in r²SCAN's locally collinear form", "energy_above_hull_meV_per_atom": 29}, "notes_on_the_results": {"notes": ["By their coarse meshes of k-points, the list's energies can be several meV off.", "Spins are opposed in all of the Ir–Mn pairs at 2.59 Å. The spins form alternating (001) layers, 2.0 to 2.6 Å apart. The pairs that O bridges at over 140° are Mn–O–Mn at 3.83 Å (180°), all opposed.", "This is the lowest state found from 26 collinear starts. The list's distances and energies, per Mn or Ir atom, are from rougher runs with fewer k-points, on the structure relaxed from parallel spins. With the two compared states relaxed and with the full k-points, this state lies 41 meV per Mn or Ir atom below the state that parallel spins led to. The list leaves out further states, from −17.2 up.", "Without a U, the gap in r²SCAN of a compound with moments on an open d shell can be several times too narrow.", "The two runs' gaps are 0.35 eV with the coupling and 0.13 eV without it. The gap with the coupling is given as it stands, so its difference from the ground state's own gap includes the change of PAW data.", "With spin–orbit coupling, Ir's spin density can point many ways within each atom, and r²SCAN has no unique form for that. The run with it takes the locally collinear form, which follows the spin's direction at each point. The gap and Ir's spin can depend strongly on that choice, and on the code. The projected form, which is the DFT code's default and takes only the spin along one axis, tends to give narrower gaps, and the multicollinear form wider ones. None is known to be the most accurate.", "The integral of the spin density's size, whatever its direction, is 7.05 μB per formula unit with the coupling and 7.16 without it."]}}